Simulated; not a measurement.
{"material": "amorphous Fe₇₇B₁₅W₈", "nominal_atomic_percent": {"B": 15.0, "Fe": 77.0, "W": 8.0}, "how_its_cells_were_made": "The learned potential PET-OMat-S 1.0 cooled 4 melts of about 100 atoms (starting temperature 2500 to 4000 K) at 70 to 110 K/ps, with its pressure corrected to DFT's, to 45% of their starting temperature, and then to 300 K in a few ps. VASP, in r²SCAN at one k-point, with collinear spin from a ferromagnetic start, then relaxed each glass's atoms and volume at 0 K. So fast a quench leaves more disorder than a real glass has, and the composition may really crystallise or unmix.", "cell": "Number 1 of 3. One cell's values scatter about the glass's.", "atoms_in_the_cell": {"B": 14, "Fe": 75, "W": 8}, "structure": {"method": "A learned potential's quench, relaxed in r²SCAN by VASP.", "cubic_cell_side_angstrom": 10.312, "positions_angstrom": {"B": [[5.54, 2.09, 8.52], [0.36, 10.15, 8.01], [6.43, 8.42, 4.91], [3.82, 7.41, 0.3], [2.76, 1.17, 0.83], [9.78, 3.07, 9.51], [6.01, 5.57, 2.74], [2.59, 4.04, 3.72], [4.88, 3.9, 5.23], [10.16, 1.63, 2.51], [6.45, 8.04, 9.71], [7.57, 9.9, 5.29], [9.68, 6.78, 0.56], [4.89, 4.79, 1.38]], "Fe": [[1.0, 0.16, 1.51], [2.59, 4.5, 1.63], [6.7, 4.09, 4.3], [2.78, 9.12, 0.7], [7.76, 2.07, 9.67], [8.85, 4.13, 3.43], [0.12, 5.25, 1.91], [4.42, 4.33, 3.31], [2.8, 7.47, 5.37], [0.27, 8.78, 9.91], [2.33, 8.56, 3.01], [1.76, 6.81, 0.94], [3.88, 5.44, 9.93], [8.71, 0.31, 1.14], [6.14, 5.23, 6.41], [4.54, 0.2, 7.8], [4.72, 4.11, 7.9], [4.07, 6.67, 2.17], [9.23, 0.01, 3.53], [8.52, 8.26, 4.26], [5.52, 2.16, 3.65], [6.56, 10.09, 9.55], [7.05, 0.86, 7.43], [9.98, 4.37, 7.92], [2.18, 0.28, 9.17], [2.3, 4.64, 8.05], [8.71, 9.88, 8.64], [4.26, 2.74, 1.46], [9.24, 3.1, 1.19], [4.59, 8.33, 8.91], [9.92, 8.2, 7.27], [6.28, 1.4, 1.24], [8.21, 6.17, 2.2], [4.48, 0.64, 10.18], [0.15, 6.52, 8.84], [7.99, 1.99, 2.88], [3.34, 2.24, 7.17], [7.84, 8.44, 1.13], [10.13, 1.01, 9.77], [6.79, 3.86, 1.79], [1.4, 0.84, 6.44], [2.37, 7.25, 9.04], [6.13, 6.36, 0.66], [0.73, 4.17, 4.07], [3.26, 2.2, 4.77], [7.48, 6.29, 4.8], [9.47, 10.18, 6.01], [3.84, 6.37, 7.33], [3.02, 9.92, 5.23], [3.09, 4.79, 5.59], [5.28, 8.84, 1.11], [1.96, 2.3, 2.8], [1.21, 3.33, 6.24], [8.97, 4.18, 5.79], [1.19, 2.5, 0.65], [10.1, 2.07, 4.73], [6.4, 7.53, 2.97], [8.3, 7.46, 9.3], [6.19, 6.11, 8.61], [5.85, 3.77, 9.98], [3.42, 2.76, 9.55], [4.52, 8.56, 3.83], [9.84, 6.27, 4.28], [7.71, 1.8, 5.24], [5.62, 2.45, 6.33], [4.92, 6.24, 4.65], [2.15, 8.88, 7.33], [8.42, 6.15, 7.24], [7.29, 3.59, 7.82], [1.02, 4.65, 10.04], [4.77, 8.27, 6.4], [0.67, 8.45, 4.9], [1.23, 0.33, 3.92], [1.26, 2.48, 8.49], [1.95, 6.22, 3.5]], "W": [[6.73, 10.04, 3.14], [0.92, 6.07, 6.35], [8.43, 4.96, 9.93], [7.16, 8.51, 7.05], [5.39, 0.19, 5.34], [9.38, 1.94, 7.4], [10.3, 8.15, 2.28], [3.86, 0.42, 2.67]]}}, "density": {"method": "The volume that VASP's r²SCAN gave after the learned potential's quench.", "known_error": "Against 31 measured amorphous metals it was 3% high on average, and its root-mean-square error in a change was 9%.", "g_per_cm3": 8.8}}